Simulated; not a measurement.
{"material": "amorphous Si₆₁H₃₄C₅ at 2.059 g/cm³", "family": "covalent amorphous films", "design": {"base": "Si", "second": "H", "second_percent": 34, "third": "C", "third_percent": 5, "fourth": null, "fourth_percent": 0, "packing": 95}, "nominal_atomic_percent": {"C": 5.0, "H": 34.0, "Si": 61.0}, "method": "One cell of this glass, which learned potentials quenched from the melt and DFT then relaxed. One cell's values scatter about the glass's. Springs hindered gas molecules from forming while it was hot, and where there is Si they also hinder any O from bonding to C or H. The density is an input. So fast a quench leaves far more dangling bonds than a real film has, and the composition may really crystallise or unmix. VASP then calculated the cells in r²SCAN+rVV10 at one k-point, without spin. A cell counts as relaxed if no force is over 0.15 eV/Å. A learned potential proposes how the ions follow a strain or a field, and directions in which it slides are pinned. That can leave one cell's modulus a fifth too high. The moduli are Voigt's averages, an upper bound. Neighbours are counted within 0.4 Å of the sum of their covalent radii but not across four-membered rings, and their means are over the atoms other than hydrogen. The mean bond length averages each kind of bond's median, and leaves out bonds to hydrogen. The formation energy is from the elements' crystals and molecules, whose runs had their own cutoff and k-meshes, with no correction. The electrons' responses are plain r²SCAN's. The spectrum is of independent electrons on a finer mesh, with the empty bands raised by HSE06's shift. The index is at 633 nm, from ε∞ in a finite field, with that spectrum's dispersion. A defect's absorption can pull a cell's index below √ε∞.", "check_against_measurements": {"summary": "Against measurements on deposited films, at their measured densities, this method's mean error, and its root-mean-square error in a change, were: Young's modulus 15% high and 31% (9 cases, and 4 with no value); index 31% high and 76% (10 cases, and 7 with no value); dielectric constant κ 4% low and 23% (13 cases, and 1 with no value). Over amorphous materials of all sorts, they were 1% high and 2% for 50 bond lengths, and 1% high and 13% for 53 coordination numbers. The index did no better than predicting no change. No formation energy or thermal conductivity was compared.", "properties": {"Young's modulus": {"bar": "missed, with an error in a change of 31%, against a bar of 22% and 143% for predicting no change", "least_change_taken_as_resolved": "37%"}, "dielectric constant κ": {"bar": "missed, with an error in a change of 23%, against a bar of 15% and 40% for predicting no change", "least_change_taken_as_resolved": "27%"}, "mean bond length": {"bar": "missed, with an error in a change of 2.7% among films, against a bar of 2% and 22% for predicting no change", "least_change_taken_as_resolved": "4%"}, "mean coordination number": {"bar": "missed, with an error in a change of 13% (15% among films), against a bar of 10% and 69% for predicting no change", "least_change_taken_as_resolved": "17%"}}, "failed": {"refractive index": "an error in a change of 76%, against a bar of 3.5% and 18% for predicting no change"}}, "caution": "Some of these results are doubtful; see the notes after them.", "atoms_in_the_cell": {"C": 6, "H": 44, "Si": 79}, "density_g_per_cm3": 2.059, "youngs_modulus_gpa": 79.651, "mean_coordination": 3.976, "mean_bond_length_angstrom": 2.33, "formation_energy_ev_per_atom": 0.138, "pressure_gpa": 3.069, "static_dielectric_constant": 14.312, "refractive_index": 3.601, "bulk_modulus_gpa": 62.273, "shear_modulus_gpa": 30.949, "electronic_dielectric_constant": 11.971, "hse06_gap_between_levels_at_gamma_ev": 0.668, "failures": [], "structure_from_the_learned_potential": {"cubic_cell_side_angstrom": 12.349, "positions_angstrom": {"C": [[1.336, 7.545, 2.795], [2.793, 6.523, 9.517], [11.913, 7.62, 8.259], [0.151, 8.203, 11.582], [1.356, 8.878, 5.655], [0.457, 8.731, 2.489]], "H": [[9.615, 9.04, 1.282], [0.309, 8.872, 10.74], [1.286, 6.794, 2.005], [3.838, 6.822, 9.557], [1.022, 8.231, 12.226], [2.383, 6.771, 8.545], [2.814, 7.25, 0.433], [0.012, 7.183, 11.233], [1.077, 7.065, 3.735], [2.723, 5.455, 9.658], [12.007, 8.376, 9.031], [11.705, 10.551, 1.191], [8.771, 7.512, 7.371], [10.898, 7.01, 1.314], [0.444, 7.671, 7.624], [2.568, 10.002, 2.238], [1.939, 9.249, 4.821], [11.761, 11.175, 4.353], [4.457, 4.873, 6.905], [11.047, 7.871, 7.65], [3.841, 9.023, 5.97], [3.106, 5.253, 11.84], [1.072, 4.893, 11.831], [1.803, 8.85, 8.811], [1.658, 7.858, 5.868], [1.543, 11.411, 4.793], [10.423, 8.517, 3.907], [11.522, 10.225, 7.719], [1.06, 5.904, 5.875], [11.4, 7.094, 5.413], [0.629, 5.316, 9.401], [0.295, 8.911, 5.421], [11.77, 8.446, 2.331], [8.07, 8.802, 3.484], [9.714, 10.527, 3.536], [4.539, 7.206, 7.328], [1.558, 9.494, 6.525], [0.476, 9.483, 3.273], [0.795, 9.217, 1.583], [2.315, 4.889, 7.468], [11.623, 8.516, 12.14], [3.389, 6.89, 4.891], [2.229, 7.018, 10.301], [2.381, 7.84, 2.881]], "Si": [[9.855, 10.353, 7.617], [1.839, 0.61, 9.784], [4.312, 4.515, 3.11], [6.742, 11.702, 4.08], [7.759, 1.204, 7.05], [11.952, 11.596, 0.176], [8.575, 8.758, 6.558], [9.879, 4.452, 12.234], [6.214, 11.878, 6.363], [5.302, 3.802, 1.063], [2.686, 2.74, 9.892], [1.478, 2.324, 1.282], [10.939, 4.543, 7.182], [6.98, 6.058, 7.992], [10.643, 2.989, 4.156], [9.954, 11.756, 11.278], [11.698, 5.917, 8.961], [4.992, 1.471, 0.959], [9.064, 8.167, 4.378], [9.565, 12.237, 6.279], [2.801, 12.127, 4.43], [2.581, 11.573, 8.095], [12.027, 4.673, 3.331], [0.31, 11.427, 7.497], [4.498, 8.687, 7.255], [3.112, 9.512, 8.971], [8.173, 12.273, 0.353], [6.5, 6.635, 5.721], [3.468, 11.158, 2.466], [5.631, 10.293, 2.618], [5.751, 6.868, 11.736], [6.879, 10.395, 0.642], [7.672, 3.656, 0.549], [6.91, 9.896, 9.505], [5.56, 10.888, 11.092], [2.216, 3.437, 7.718], [10.251, 1.348, 10.07], [5.297, 2.927, 4.542], [6.836, 7.57, 9.81], [8.41, 8.635, 0.504], [12.001, 5.742, 5.423], [11.232, 2.671, 11.696], [8.961, 7.925, 10.684], [9.078, 11.769, 4.036], [6.885, 2.689, 10.683], [1.967, 3.818, 2.972], [3.954, 0.077, 6.443], [6.546, 9.769, 7.239], [3.585, 2.345, 6.122], [9.162, 4.131, 5.597], [11.69, 1.311, 1.223], [8.438, 2.376, 9.008], [8.054, 1.743, 1.783], [0.027, 2.721, 7.39], [5.242, 8.022, 2.449], [8.295, 5.274, 2.31], [5.553, 4.294, 7.723], [9.243, 10.091, 9.822], [7.01, 3.225, 6.114], [1.847, 11.625, 11.685], [1.137, 3.429, 11.561], [8.332, 5.981, 4.516], [11.769, 12.094, 5.522], [4.529, 4.949, 11.594], [10.56, 5.636, 1.759], [9.986, 1.27, 2.845], [4.016, 8.117, 0.354], [6.31, 0.668, 11.557], [12.325, 1.902, 5.265], [8.856, 4.704, 8.55], [3.452, 9.922, 11.254], [4.673, 6.577, 4.216], [7.065, 6.991, 1.343], [6.103, 1.315, 3.024], [12.083, 0.903, 8.788], [9.892, 5.802, 10.376], [2.9, 0.519, 0.984], [4.901, 3.501, 9.839], [2.078, 2.011, 4.405]]}}, "structure_relaxed_by_dft": {"cubic_cell_side_angstrom": 12.349, "positions_angstrom": {"C": [[1.343, 7.544, 2.777], [2.744, 6.503, 9.495], [11.885, 7.607, 8.258], [0.133, 8.158, 11.59], [1.412, 8.874, 5.648], [0.49, 8.748, 2.455]], "H": [[9.625, 9.045, 1.278], [0.381, 8.858, 10.79], [1.268, 6.784, 1.992], [3.79, 6.812, 9.551], [0.978, 8.078, 12.269], [2.348, 6.751, 8.513], [2.821, 7.208, 0.449], [12.276, 7.168, 11.179], [1.06, 7.083, 3.725], [2.681, 5.43, 9.634], [11.972, 8.342, 9.058], [11.682, 10.566, 1.26], [8.863, 7.53, 7.37], [10.884, 7.013, 1.345], [0.412, 7.676, 7.613], [2.575, 9.956, 2.262], [1.993, 9.22, 4.796], [11.751, 11.122, 4.335], [4.439, 4.898, 6.862], [11.005, 7.855, 7.659], [3.896, 9.126, 5.994], [3.067, 5.266, 11.789], [1.045, 4.894, 11.855], [1.783, 8.82, 8.805], [1.714, 7.856, 5.89], [1.527, 11.418, 4.735], [10.53, 8.577, 3.896], [11.645, 10.212, 7.801], [1.135, 5.875, 5.854], [11.473, 7.104, 5.408], [0.569, 5.246, 9.395], [0.347, 8.903, 5.413], [11.8, 8.471, 2.272], [8.124, 8.84, 3.481], [9.701, 10.559, 3.417], [4.526, 7.246, 7.33], [1.622, 9.514, 6.502], [0.5, 9.495, 3.251], [0.854, 9.241, 1.557], [2.311, 4.874, 7.456], [11.607, 8.515, 12.134], [3.425, 6.888, 4.93], [2.167, 6.995, 10.278], [2.399, 7.814, 2.868]], "Si": [[9.799, 10.365, 7.616], [1.823, 0.604, 9.809], [4.317, 4.534, 3.107], [6.737, 11.707, 4.094], [7.77, 1.228, 7.004], [11.943, 11.585, 0.216], [8.562, 8.732, 6.519], [9.853, 4.438, 12.239], [6.208, 11.902, 6.384], [5.272, 3.806, 1.048], [2.67, 2.734, 9.907], [1.476, 2.304, 1.28], [10.987, 4.529, 7.139], [6.971, 6.092, 7.972], [10.664, 3.012, 4.183], [9.937, 11.76, 11.332], [11.664, 5.886, 8.93], [4.971, 1.479, 0.976], [9.163, 8.218, 4.349], [9.552, 12.222, 6.246], [2.788, 12.149, 4.403], [2.559, 11.561, 8.113], [12.056, 4.675, 3.319], [0.273, 11.439, 7.497], [4.53, 8.731, 7.28], [3.088, 9.494, 8.983], [8.16, 12.283, 0.413], [6.588, 6.816, 5.718], [3.461, 11.126, 2.464], [5.637, 10.287, 2.63], [5.763, 6.834, 11.746], [6.885, 10.387, 0.656], [7.636, 3.672, 0.533], [6.895, 9.92, 9.556], [5.539, 10.915, 11.137], [2.21, 3.422, 7.723], [10.217, 1.335, 10.076], [5.296, 2.928, 4.54], [6.8, 7.579, 9.812], [8.412, 8.617, 0.516], [12.065, 5.746, 5.415], [11.215, 2.66, 11.684], [8.941, 7.921, 10.678], [9.06, 11.766, 3.991], [6.88, 2.723, 10.664], [1.982, 3.824, 2.944], [3.926, 0.057, 6.436], [6.582, 9.824, 7.294], [3.59, 2.332, 6.149], [9.162, 4.187, 5.606], [11.668, 1.336, 1.224], [8.416, 2.335, 8.991], [8.033, 1.798, 1.808], [0.03, 2.687, 7.379], [5.258, 8.007, 2.465], [8.317, 5.221, 2.374], [5.532, 4.336, 7.709], [9.233, 10.108, 9.855], [7.006, 3.259, 6.109], [1.83, 11.597, 11.695], [1.124, 3.429, 11.569], [8.39, 6.057, 4.521], [11.752, 12.061, 5.489], [4.489, 4.934, 11.567], [10.569, 5.625, 1.76], [9.969, 1.314, 2.855], [4.023, 8.082, 0.369], [6.32, 0.698, 11.573], [12.333, 1.866, 5.244], [8.778, 4.685, 8.595], [3.442, 9.9, 11.271], [4.712, 6.583, 4.249], [7.081, 6.951, 1.36], [6.084, 1.306, 3.03], [12.063, 0.906, 8.819], [9.878, 5.796, 10.377], [2.896, 0.488, 0.983], [4.881, 3.492, 9.803], [2.099, 2.04, 4.414]]}}, "notes_on_the_results": {"known_limit": "A later test found that the cells of amorphous Si₆₁H₃₄C₅ at 2.059 g/cm³ (a packing of 95) have partly unmixed. On average, Si is 96% of the atoms in a cell's richer half and 38% in the other, where a random mix would give about 68% and 54%. The means over the cells may therefore depend on their size, and needn't be a uniform film's. "}, "run_times": ["melt and quenches on learned NEPs in LAMMPS, and an anneal on PET-MAD-S 1.6, 6 runs (129 to 130 atoms): 3,305 to 3,348 s each on 4 vCPUs (Intel Xeon).", "r²SCAN+rVV10 relaxation in VASP, 6 runs (129 to 130 atoms): 515 to 1,838 s each on 16 vCPUs (AMD EPYC, Intel Xeon).", "r²SCAN response to a field in VASP, 4 runs (129 to 130 atoms): 1,172 to 4,075 s each on 16 vCPUs (AMD EPYC, Intel Xeon).", "r²SCAN+rVV10 force constants in VASP, 4 runs (129 to 130 atoms): 828 to 1,260 s each on 16 vCPUs (AMD EPYC).", "r²SCAN+rVV10 elastic constants in VASP, 6 runs (129 to 130 atoms): 975 to 1,448 s each on 16 vCPUs (AMD EPYC, Intel Xeon).", "HSE06 levels in VASP, 4 runs (129 to 130 atoms): 92 to 150 s each on 16 vCPUs (AMD EPYC, Intel Xeon).", "r²SCAN optical spectrum in VASP, 4 runs (129 to 130 atoms): 490 to 722 s each on 16 vCPUs (AMD EPYC)."]}